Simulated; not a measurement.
{"formula": "Sc3Rh4", "space_group": "R-3", "property": "relaxed structure and formation energy", "method": {"name": "r²SCAN", "program": "dft", "known_error": "On alloys and other crystals with few anions or none in our tests, it missed measured formation enthalpies by 0.05 eV per atom and volumes by 1.5% on average. Its competing phases and elements may have used any of our builds. Put on one zero, their energies agreed within 0.13 meV per atom in nine of ten, but about one magnetic run in fifty ended in another state."}, "notes": ["A learned potential took the relaxation's first steps, and DFT finished it. No distortion of lower symmetry was looked for, except any that an order of spins or orbitals brings, so the crystal may be unstable against one.", "The hull is built from a list of measured and predicted phases of these elements, in the same method. Most of those were relaxed by a learned potential and then loosely by DFT, which in a few left the potential's cell as it was.", "In our tests the cohesive energies of 22 transition metals missed by 0.4 eV per atom on average, and a compound carries its elements' errors in proportion.", "The states at the Fermi level are averaged over about 0.1 eV.", "A label such as Rh1 counts that element's sites, in the structure's order.", "The formation energy is relative to hcp Sc (ferromagnetic in r²SCAN, unlike the real metal; the moments lower that metal by about 40 meV per Sc atom) and fcc Rh.", "Our list of phases has no other structure of this formula, so none was compared."], "structure": {"cell": {"a": 11.866, "c": 5.518}, "sites": [["Sc", "18f", 0.0432, 0.2254, 0.193], ["Rh", "3a", 0, 0, 0], ["Rh", "3b", 0, 0, 0.5], ["Rh", "18f", 0.0482, 0.2451, 0.676]], "relaxed_in": "r²SCAN", "before_relaxation": {"source": "a calculated one from the Alexandria database", "space_group": "R-3", "cell": {"a": 11.938, "c": 5.566}, "sites": [["Sc", "18f", 0.0434, 0.2255, 0.1928], ["Rh", "3a", 0, 0, 0], ["Rh", "3b", 0, 0, 0.5], ["Rh", "18f", 0.0484, 0.2456, 0.676]]}}, "values": {"formation_energy_eV_per_atom": -0.928, "energy_above_hull_meV_per_atom": 24, "cohesive_energy_eV_per_atom": 5.76, "band_gap_eV": 0.0, "states_at_fermi_level_per_eV_per_atom": 0.56, "unenhanced_sommerfeld_coefficient_mJ_per_K2_per_mol_of_atoms": 1.32, "density_g_per_cm3": 8.09, "volume_Å3_per_atom": 16.02, "magnetic_order": "none", "dimensions_of_bonding": 3, "is_polar": false, "nearest_neighbours_Å": {"Sc–Rh": 2.66, "Rh–Rh": 2.76}, "neighbours": {"Sc": "9 Rh at 2.66 to 2.99 Å and 5 Sc (1 at 3.17, 2 at 3.25 and 2 at 3.33 Å)", "Rh1": "6 Sc at 2.68 Å and 2 Rh at 2.76 Å", "Rh2": "8 Rh (2 at 2.76 and 6 at 2.84 Å) and 6 Sc at 2.99 Å", "Rh3": "7 Sc at 2.66 to 2.87 Å and 4 Rh (1 at 2.84 and 3 at 3.07 Å)"}, "lowest_mixture_of_other_formulas": [{"formula": "ScRh", "space_group": "Pm-3m", "share_of_atoms": 0.714, "formation_energy_eV_per_atom": -1.075, "structure_is_from": "the Materials Project"}, {"formula": "ScRh3", "space_group": "Pm-3m", "share_of_atoms": 0.286, "formation_energy_eV_per_atom": -0.646, "structure_is_from": "the Materials Project"}], "energy_above_that_mixture_meV_per_atom": 24}, "notes_on_the_results": {"notes": ["The relaxed crystal is itself among the listed phases, one from Alexandria.", "No lower state came from starting with parallel or opposed spins. The first, coarse run had moments, which died in the relaxation."]}, "run_times": {"relaxation_and_ground_state": ["The learned potential PET-MAD, first guess at the structure, which DFT may not use (14 atoms): 10 s on 4 vCPUs (Intel Xeon).", "r²SCAN single point, 5 runs (14 atoms): from 11 s (135 k-points, light settings) to 17 s (256 k-points, light settings) on 4 vCPUs (AMD EPYC), summing to 77 s.", "r²SCAN single point, 7 runs: from 9 s (14 atoms, 135 k-points, spin-polarised, light settings) to 65 s (28 atoms, 112 k-points, spin-polarised, light settings) on 16 vCPUs (AMD EPYC), summing to 3.2 min.", "r²SCAN relaxation, 2 runs (14 atoms, 175 k-points, spin-polarised, 5 steps): 29 to 30 s each on 16 vCPUs (AMD EPYC).", "r²SCAN single point with band energies (14 atoms, 250 k-points, bands at 192 k-points): 21 s on 16 vCPUs (AMD EPYC).", "Together these used 79 vCPU-minutes."]}}